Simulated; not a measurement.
{"formula": "Y3Au2Ga", "space_group": "P4/mmm", "property": "Bader charges", "method": {"name": "r²SCAN, with Bader's analysis of the density", "program": "our DFT code", "known_error": "In our tests on over 100 crystals, our DFT code's and VASP's mean charges of an element differed by 0.01 e in the median, and by about 0.3 e at most, in perchlorates, where our DFT code's match a calculation with all the electrons."}, "notes": ["Sites are numbered by element in the order of the structure's list, and are given only where an element's atoms differ by 0.05 e or more.", "A Bader charge is not an oxidation state: in a salt it's usually smaller, and in an alloy it also counts how the atoms share the space.", "Our own script averages the atoms' charges, and gives any maximum of the density on a bond between two like atoms of a non-metal or metalloid to those atoms.", "Electrons between the atoms, as in an electride, count as an atom's unless the density has a maximum there.", "The values leave out spin–orbit coupling."], "structure": {"cell": {"a": 3.577, "c": 10.77}, "sites": [["Y", "1a", 0, 0, 0], ["Y", "2g", 0, 0, 0.3337], ["Au", "2h", 0.5, 0.5, 0.1703], ["Ga", "1d", 0.5, 0.5, 0.5]], "relaxed_in": "r²SCAN", "starting_structure": "a calculated one from the Alexandria database"}, "values": {"mean_charges_e": {"Y": 1.65, "Au": -1.75, "Ga": -1.47}, "charges_of_unlike_sites_e": {"Y1": 1.75, "Y2": 1.61}, "mean_basin_volumes_Å3": {"Y": 16.1, "Au": 30.6, "Ga": 28.3}}, "ground_state": {"method": "r²SCAN", "program": "our DFT code", "energy_above_hull_meV_per_atom": 61, "magnetic_order": "none"}, "run_times": {"this_property": ["Our DFT code, r²SCAN single point with Bader charges (6 atoms, 600 k-points): 11 s on 4 vCPUs (AMD EPYC)."]}}